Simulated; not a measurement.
{"material": "amorphous SiO₂/largely crystalline HfO₂ with an oxide layer of 75% Lu and 25% Gd", "family": "dipole layers between amorphous silica and largely crystalline hafnia", "design": {"dopant": "Lu", "codopant": "Gd", "share": 25}, "added_cations_1e14_per_cm2": {"Gd": 1.81, "Lu": 5.44}, "method": "Learned potentials made this structure. NEP89 quenched the two films, and PET-MAD relaxed them, and then, with every mass set to 25 u, melted the middle of the stack at 5000 K, held it at 3200 K for 4.5 ps, cooled it to 1400 K in 9 ps and then to 100 K, and relaxed it. r²SCAN in VASP at 420 eV (PAW, Γ point, dipole correction) then relaxed it for up to 12 steps, towards 0.12 eV/Å. Atoms tagged 0 stayed where the potentials put them, and those tagged 2 moved as one body. A threshold shift is the vacuum step of a blank, which is the same stack with a layer of HfO₂, less this stack's. The learned potential is poor for open 4f shells, so it melted Y in place of Gd, and only the DFT relaxation tells the two apart. There Gd is trivalent, with its 4f electrons held in the core, so their levels are left out of the gap. Our DFT code has no PAW file of Eu, Gd or Yb with 4f in the core, so VASP calculated these cells. The undoped ones are our DFT code's.", "check_against_measurements": "This method missed its check: for six elements, differences between mean shifts were 0.32 V off, where 0.25 was allowed and predicting no change gives 0.44. That supports a large change's direction, and not its size. The other quantities are unchecked. Measured with Gd alone, in other stacks: about −0.35 V from a cap of unknown dose, though +0.11 V without the gate's silicon overlayer (Caraveo-Frescas et al., Applied Physics Letters, 2012). No measured shift was compared for Lu.", "limits": "There is no silicon channel, gate metal or fixed charge, and the layer was put at the interface by hand. The potentials have no explicit long-range electrostatics. PET-MAD's energies favour large dipoles more than r²SCAN's do, so it probably exaggerates differences between layers. The slab's free faces can set its gap. The melt's height is fixed by an assumed volume for each oxide, which the added thickness mostly repeats.", "note": "This is one small glass. Its step scatters from glass to glass by 0.6 to 1.2 V, depending on the layer, so only the mean of many is a prediction. A state's shares are of its weight inside VASP's PAW spheres, and another division would give other shares.", "zero_of_the_shifts": "The blank only adds HfO₂ to HfO₂, which should shift nothing, yet its vacuum step lies 0.26 ± 0.05 V from that of the stack with no layer, for an unknown cause. So the zero of these shifts is unsure by about that much, and those from the blank were mostly more negative than the measured ones.", "threshold_shift_of_all_cells_V": {"mean": -0.373, "standard_error": 0.072, "cells": 128, "mean_from_the_stack_with_no_layer": -0.108}, "r2SCAN": {"vacuum_step_hafnia_less_silica_eV": -1.185, "slab_gap_eV": 4.248, "highest_filled_state_shares": {"Si": 0.0, "O": 0.92, "Hf": 0.03, "Gd": 0.0, "Lu": 0.05}, "lowest_empty_state_shares": {"Si": 0.03, "O": 0.21, "Hf": 0.34, "Gd": 0.11, "Lu": 0.32}, "threshold_shift_V": -0.42, "largest_force_left_eV_per_angstrom": 0.288, "dopants": {"Gd": {"effective_coordination_number": 5.32, "oxygen_bond_angstrom": 2.326, "share_of_its_oxygens_on_Si": 0.4, "share_of_its_oxygens_on_Hf": 0.8}, "Lu": {"effective_coordination_number": 5.21, "oxygen_bond_angstrom": 2.189, "share_of_its_oxygens_on_Si": 0.35, "share_of_its_oxygens_on_Hf": 0.7}}, "Si_O_Si_bridges": 41, "oxygens_on_one_Si": 14, "O_O_bonds": 0}, "structure_from_the_learned_potentials": {"cell_angstrom": [10.5, 10.5, 30.0], "elements": "Si Si O O Si O O Si O Si Si Si O O O O Si Si O O O O Si O O O O O Si O Si O O O O O Si O Si O Si O O O O O O O O O Si O Si Si Si Si O Si O O O O O Si Si O O O O O O Si O Hf O Hf O O O O O O O O O Hf O Hf Hf O O O O O O Hf Hf O Hf Hf O O O O O O Hf Hf O Hf Hf Hf O O Hf O Hf O O Hf O Hf O O Hf Hf O Hf O O O O O O Hf O O O O Hf O Hf O O Gd O O Lu Lu O O O O Lu O Lu Gd O Lu Lu O O O O", "tags": "01100001000110100010110101011010010101101011100000010111000111101101010122212111112121121221121211112112222111212221222222221211222111221122111111111111111111111111", "positions_angstrom": [[4.136, 7.156, 6.697], [6.325, 1.838, 11.592], [7.696, 2.799, 11.541], [8.192, 3.64, 9.015], [0.783, 10.255, 6.349], [3.46, 0.611, 9.381], [5.888, 6.121, 8.916], [2.834, 6.352, 11.063], [10.328, 5.417, 8.294], [1.398, 2.364, 6.842], [1.23, 7.497, 6.268], [6.152, 0.423, 19.7], [7.642, 7.975, 11.436], [1.045, 3.868, 6.418], [2.663, 2.702, 10.514], [9.166, 0.664, 9.214], [3.33, 0.616, 7.774], [4.938, 7.411, 9.312], [2.816, 5.132, 15.618], [4.761, 0.127, 7.234], [7.434, 4.014, 20.031], [4.396, 5.516, 18.666], [5.347, 4.935, 7.893], [0.757, 10.179, 17.003], [4.253, 4.158, 8.803], [7.549, 8.175, 15.574], [7.31, 9.97, 7.45], [1.499, 6.405, 10.109], [8.889, 6.926, 11.244], [4.71, 5.647, 6.578], [8.622, 3.717, 10.542], [0.608, 2.029, 8.223], [0.932, 1.259, 5.713], [1.022, 0.714, 10.478], [3.703, 7.352, 8.256], [3.596, 4.92, 11.181], [5.804, 9.42, 7.518], [5.288, 2.69, 10.663], [6.108, 8.513, 14.871], [8.168, 1.87, 7.068], [10.457, 1.585, 9.647], [9.794, 10.191, 6.945], [8.143, 1.608, 14.376], [6.268, 9.121, 13.307], [0.432, 5.049, 13.718], [0.265, 6.257, 5.825], [1.03, 7.616, 7.897], [5.348, 8.243, 6.45], [2.071, 10.156, 7.367], [5.714, 8.797, 9.022], [7.937, 3.423, 7.442], [10.044, 2.904, 10.571], [8.584, 0.428, 7.692], [2.611, 1.069, 10.699], [3.974, 3.604, 10.3], [0.768, 6.574, 13.268], [6.418, 3.913, 7.265], [10.377, 4.962, 6.732], [2.784, 7.264, 5.84], [4.101, 7.351, 10.711], [8.644, 5.266, 11.135], [3.211, 0.535, 12.055], [5.906, 3.966, 16.669], [0.256, 6.779, 9.062], [7.276, 9.467, 12.079], [5.039, 9.603, 15.409], [2.973, 2.084, 7.144], [9.521, 7.42, 9.829], [0.846, 8.879, 5.498], [0.996, 7.339, 14.677], [8.918, 4.305, 6.487], [9.195, 0.517, 13.798], [3.53, 0.341, 24.438], [10.15, 7.338, 22.975], [6.016, 2.089, 22.675], [8.441, 5.74, 20.343], [6.014, 5.588, 22.682], [1.621, 5.95, 19.868], [6.794, 6.034, 18.187], [4.578, 7.152, 20.691], [2.449, 0.921, 19.221], [1.078, 7.028, 17.134], [0.765, 9.087, 22.682], [2.436, 10.295, 15.011], [0.763, 5.589, 22.688], [0.676, 5.161, 15.945], [9.764, 3.892, 20.922], [2.237, 2.089, 24.067], [0.651, 7.458, 19.037], [8.779, 3.837, 24.443], [8.74, 2.094, 22.479], [6.636, 0.238, 11.213], [9.877, 0.285, 20.839], [3.493, 2.096, 22.483], [4.016, 8.081, 17.56], [10.15, 3.838, 22.972], [8.49, 2.196, 20.353], [5.995, 9.547, 18.875], [0.931, 0.998, 15.458], [3.513, 2.152, 20.275], [6.015, 9.088, 22.679], [4.88, 0.641, 20.693], [7.286, 7.448, 20.291], [3.491, 9.086, 22.486], [3.528, 3.838, 24.441], [8.737, 5.588, 22.486], [2.236, 5.587, 24.071], [8.537, 9.01, 20.421], [1.804, 8.989, 19.117], [5.446, 7.476, 18.904], [2.236, 9.087, 24.07], [0.561, 4.061, 19.282], [8.779, 0.341, 24.433], [8.777, 7.338, 24.445], [7.485, 9.087, 24.067], [9.773, 10.135, 15.013], [10.153, 0.339, 22.966], [6.338, 3.837, 24.492], [3.488, 5.588, 22.485], [7.487, 2.089, 24.063], [3.528, 7.338, 24.44], [4.903, 0.339, 22.968], [6.34, 0.34, 24.492], [1.088, 3.837, 24.498], [3.408, 3.375, 16.621], [7.485, 5.587, 24.07], [9.516, 8.855, 18.642], [5.869, 4.056, 18.678], [1.09, 0.339, 24.493], [1.087, 7.34, 24.502], [6.337, 7.339, 24.495], [9.342, 6.039, 16.016], [0.124, 3.171, 15.55], [4.211, 2.826, 18.434], [4.899, 3.838, 22.967], [8.739, 9.084, 22.484], [4.776, 3.857, 20.774], [9.875, 7.4, 20.839], [0.765, 2.09, 22.679], [4.9, 7.336, 22.969], [2.141, 3.604, 20.45], [3.429, 5.448, 20.424], [6.683, 1.844, 19.028], [0.002, 1.452, 13.488], [9.833, 8.268, 16.127], [1.517, 4.168, 17.56], [2.299, 1.756, 16.727], [0.465, 0.274, 19.041], [7.202, 5.87, 15.943], [7.621, 4.368, 14.438], [2.217, 6.74, 12.522], [8.683, 10.07, 12.605], [7.46, 0.262, 20.666], [6.41, 2.741, 14.906], [5.755, 1.814, 13.08], [4.138, 0.499, 13.937], [3.249, 7.237, 15.676], [9.988, 7.137, 12.417], [2.935, 10.071, 17.504], [9.47, 3.428, 13.827], [9.921, 2.271, 18.944], [4.28, 2.34, 15.144], [5.396, 7.022, 14.978], [9.738, 5.597, 18.867]]}, "structure_after_r2SCAN": {"cell_angstrom": [10.5, 10.5, 30.0], "elements": "Si Si O O Si O O Si O Si Si Si O O O O Si Si O O O O Si O O O O O Si O Si O O O O O Si O Si O Si O O O O O O O O O Si O Si Si Si Si O Si O O O O O Si Si O O O O O O Si O Hf O Hf O O O O O O O O O Hf O Hf Hf O O O O O O Hf Hf O Hf Hf O O O O O O Hf Hf O Hf Hf Hf O O Hf O Hf O O Hf O Hf O O Hf Hf O Hf O O O O O O Hf O O O O Hf O Hf O O Gd O O Lu Lu O O O O Lu O Lu Gd O Lu Lu O O O O", "tags": "01100001000110100010110101011010010101101011100000010111000111101101010122212111112121121221121211112112222111212221222222221211222111221122111111111111111111111111", "positions_angstrom": [[4.136, 7.156, 6.697], [6.317, 1.904, 11.623], [7.694, 2.861, 11.564], [8.192, 3.64, 9.015], [0.783, 10.255, 6.349], [3.46, 0.611, 9.381], [5.888, 6.121, 8.916], [2.817, 6.382, 11.074], [10.328, 5.417, 8.294], [1.398, 2.364, 6.842], [1.23, 7.497, 6.268], [6.095, 0.646, 19.703], [7.657, 8.062, 11.387], [1.045, 3.868, 6.418], [2.667, 2.712, 10.517], [9.166, 0.664, 9.214], [3.33, 0.616, 7.774], [4.938, 7.411, 9.312], [2.735, 5.3, 15.651], [4.761, 0.127, 7.234], [7.36, 4.233, 20.01], [4.326, 5.747, 18.657], [5.347, 4.935, 7.893], [0.645, 10.432, 17.03], [4.253, 4.158, 8.803], [7.522, 8.286, 15.55], [7.31, 9.97, 7.45], [1.489, 6.412, 10.11], [8.879, 6.982, 11.218], [4.71, 5.647, 6.578], [8.626, 3.748, 10.54], [0.608, 2.029, 8.223], [0.932, 1.259, 5.713], [1.025, 0.728, 10.489], [3.703, 7.352, 8.256], [3.574, 4.946, 11.189], [5.804, 9.42, 7.518], [5.292, 2.75, 10.683], [6.093, 8.649, 14.84], [8.168, 1.87, 7.068], [10.456, 1.593, 9.652], [9.794, 10.191, 6.945], [8.11, 1.729, 14.392], [6.276, 9.124, 13.252], [0.376, 5.156, 13.751], [0.265, 6.257, 5.825], [1.03, 7.616, 7.897], [5.348, 8.243, 6.45], [2.071, 10.156, 7.367], [5.714, 8.797, 9.022], [7.937, 3.423, 7.442], [10.04, 2.923, 10.555], [8.584, 0.428, 7.692], [2.617, 1.081, 10.705], [3.965, 3.634, 10.31], [0.734, 6.666, 13.272], [6.418, 3.913, 7.265], [10.377, 4.962, 6.732], [2.784, 7.264, 5.84], [4.095, 7.366, 10.71], [8.646, 5.312, 11.117], [3.218, 0.577, 12.08], [5.882, 4.137, 16.674], [0.256, 6.779, 9.062], [7.275, 9.543, 12.05], [5.13, 9.842, 15.348], [2.973, 2.084, 7.144], [9.518, 7.444, 9.798], [0.846, 8.879, 5.498], [0.934, 7.459, 14.674], [8.918, 4.305, 6.487], [9.168, 0.66, 13.777], [3.432, 0.571, 24.412], [10.052, 7.569, 22.949], [5.918, 2.32, 22.649], [8.372, 5.956, 20.336], [5.916, 5.819, 22.656], [1.558, 6.189, 19.868], [6.729, 6.223, 18.17], [4.507, 7.369, 20.676], [2.308, 1.186, 19.216], [1.02, 7.219, 17.164], [0.667, 9.318, 22.657], [2.405, 10.414, 15.088], [0.664, 5.82, 22.662], [0.606, 5.31, 15.969], [9.677, 4.124, 20.91], [2.139, 2.32, 24.041], [0.561, 7.679, 19.061], [8.68, 4.068, 24.418], [8.641, 2.325, 22.453], [6.615, 0.316, 11.205], [9.782, 0.493, 20.835], [3.394, 2.326, 22.457], [3.966, 8.357, 17.588], [10.052, 4.069, 22.946], [8.409, 2.431, 20.348], [6.044, 9.725, 18.931], [0.887, 1.16, 15.464], [3.416, 2.385, 20.256], [5.917, 9.318, 22.654], [4.785, 0.87, 20.646], [7.206, 7.634, 20.285], [3.392, 9.317, 22.46], [3.43, 4.069, 24.415], [8.638, 5.818, 22.461], [2.138, 5.818, 24.046], [8.407, 9.236, 20.408], [1.685, 9.232, 19.145], [5.395, 7.676, 18.907], [2.138, 9.318, 24.044], [0.497, 4.294, 19.306], [8.68, 0.572, 24.408], [8.679, 7.569, 24.419], [7.387, 9.318, 24.042], [9.776, 10.265, 14.964], [10.055, 0.57, 22.94], [6.239, 4.068, 24.467], [3.389, 5.818, 22.459], [7.389, 2.32, 24.038], [3.429, 7.568, 24.414], [4.805, 0.57, 22.943], [6.242, 0.571, 24.467], [0.989, 4.068, 24.473], [3.332, 3.538, 16.607], [7.387, 5.818, 24.044], [9.43, 9.078, 18.655], [5.792, 4.279, 18.668], [0.992, 0.57, 24.467], [0.989, 7.571, 24.477], [6.239, 7.57, 24.47], [9.273, 6.15, 16.032], [0.049, 3.314, 15.576], [4.122, 3.048, 18.424], [4.801, 4.069, 22.942], [8.641, 9.315, 22.459], [4.692, 4.08, 20.754], [9.772, 7.636, 20.829], [0.667, 2.321, 22.654], [4.802, 7.567, 22.943], [2.08, 3.855, 20.444], [3.359, 5.675, 20.413], [6.615, 2.057, 19.008], [-0.04, 1.628, 13.488], [9.746, 8.434, 16.167], [1.426, 4.333, 17.578], [2.246, 1.93, 16.696], [0.339, 0.5, 19.052], [7.148, 5.997, 15.941], [7.559, 4.472, 14.467], [2.185, 6.794, 12.522], [8.658, 10.197, 12.595], [7.38, 0.523, 20.705], [6.374, 2.847, 14.941], [5.741, 1.886, 13.115], [4.08, 0.657, 13.99], [3.158, 7.441, 15.702], [9.966, 7.21, 12.396], [2.786, 10.265, 17.571], [9.411, 3.567, 13.862], [9.853, 2.499, 18.973], [4.243, 2.507, 15.153], [5.333, 7.187, 15.025], [9.687, 5.826, 18.88]]}, "run_times": ["melt and quench of 2 cells with the learned potential PET-MAD, 64 runs (164 atoms): 4,223 to 5,994 s each on 4 vCPUs (AMD EPYC).", "r²SCAN relaxation in VASP, 128 runs (164 atoms): 2,207 to 19,687 s each on 16 vCPUs (AMD EPYC, Intel Xeon).", "HSE06 single point in VASP, 4 runs (164 atoms): 1,446 to 2,193 s each on 16 vCPUs (AMD EPYC)."]}